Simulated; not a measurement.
{"formula": "La6AsTe3S2", "space_group": "C2/m", "property": "orbital make-up of the electronic states", "method": {"name": "r²SCAN+rVV10, with Löwdin's projections of the states", "program": "our DFT code", "known_error": "In our tests on 61 crystals, our DFT code and VASP agreed within 0.05 eV on a centre and 1 point on a share nine times in ten, but another choice of orbitals often changes a share by 10 to 60% of itself, and typically moves a centre by 0.1 eV, or by 0.3 for an early metal's d and 0.7 for a metal's p."}, "notes": ["Our DFT code projects the states on free atoms' orbitals, made orthogonal by Löwdin's method, and our own script averages over energy, so counts and shares are approximate.", "A shell's centre is the mean energy of the middle 80% of its filled states, over all its element's atoms, and its marks are the means around their 10% and 90% points. Its count includes its share of the bonds, so a formally empty shell has one too.", "Energies are from the Fermi level, and states are counted down to −12 eV, or −17 for La 5d, As 4s, As 4p, Te 5s, Te 5p and S 3p. A shell may have gaps between its marks, so its centre is a mean and needn't be a level. Weight in a distant band can pull a mark far out, and the centre too.", "Densities of states are of both spins, and are converged to about 5%, except beside narrow peaks and in dips. Those at the Fermi level are averaged over about 0.1 eV, so beside a steep edge they take in its tail.", "The rest of the states lies in shells that aren't named, such as most elements' outer s, or in no orbital, as between the atoms. Most metals' empty p shells aren't projected on, so their neighbours' counts and shares take in part of that weight.", "The d shell of La is wide enough to take in part of the neighbours' states, so its weight in the filled states and at the Fermi level can be too high.", "The f shell of La is empty in the free atom, so its count is mixed in from other states, and its weight in the filled states and at the Fermi level depends much on the projection.", "These states are calculated without spin–orbit coupling, which would split Te 5p."], "values": {"filled_shells": {"La 5d": {"electrons_per_atom": 2.1, "centre_eV": null, "lower_mark_eV": null, "upper_mark_eV": -0.3}, "La 4f": {"electrons_per_atom": 0.2, "centre_eV": -2.27, "lower_mark_eV": -4.8, "upper_mark_eV": -0.2}, "As 4s": {"electrons_per_atom": 1.4, "centre_eV": -10.66, "lower_mark_eV": -10.7, "upper_mark_eV": -10.6}, "As 4p": {"electrons_per_atom": 3.7, "centre_eV": -2.76, "lower_mark_eV": -3.7, "upper_mark_eV": -2.4}, "Te 5s": {"electrons_per_atom": 1.6, "centre_eV": -11.94, "lower_mark_eV": -12.1, "upper_mark_eV": -11.8}, "Te 5p": {"electrons_per_atom": 4.4, "centre_eV": -3.62, "lower_mark_eV": -4.6, "upper_mark_eV": -2.7}, "S 3p": {"electrons_per_atom": 4.5, "centre_eV": -4.68, "lower_mark_eV": -5.2, "upper_mark_eV": -3.8}}, "states_at_the_fermi_level_per_eV_per_atom": 0.4, "mean_states_per_eV_per_atom_in_ranges_from_the_fermi_level": {"−1.5 to 0 eV": 0.28, "−0.3 to 0 eV": 0.44, "0 to 0.3 eV": 0.37, "0 to 1.5 eV": 1.02}, "shares_at_the_fermi_level_percent": {"La 5d": 74, "La 4f": 14, "Te 5p": 4, "S 3p": 1, "As 4p": 1, "the rest": 5}, "states_at_the_fermi_level_per_eV_per_atom_of_its_element": {"La 5d": 0.59, "La 4f": 0.11, "As 4s": 0.003, "As 4p": 0.058, "Te 5s": 0.002, "Te 5p": 0.061, "S 3p": 0.031}}, "structure": {"cell": {"a": 7.523, "b": 13.029, "c": 7.777, "beta": 108.81}, "sites": [["La", "4i", 0.266, 0, 0.7861], ["La", "8j", 0.2405, 0.1683, 0.2155], ["As", "2a", 0, 0, 0], ["Te", "2d", 0, 0.5, 0.5], ["Te", "4h", 0, 0.1651, 0.5], ["S", "4g", 0, 0.3329, 0]], "relaxed_in": "r²SCAN+rVV10", "starting_structure": "a calculated one from the Alexandria database"}, "ground_state": {"method": "r²SCAN+rVV10", "program": "our DFT code", "energy_above_hull_meV_per_atom": 6, "magnetic_order": "none"}, "notes_on_the_results": {"notes": ["Part of La 5d lies far down, among the s bands, which pull its lower mark down to −8.5 eV, and can pull its centre too, which comes out at −3.00 eV, so neither is given as a value.", "Within 1.5 eV of the Fermi level the density of states, per eV and atom and averaged over about 0.1 eV, is highest (3.74) at the upper end of that range. Unaveraged, it is under 0.002, as in a gap or a very light band, from about −2.11 to −1.46 eV."]}, "run_times": {"this_property": ["Our DFT code, r²SCAN+rVV10 single point with density of states (12 atoms, 180 k-points, 1,089-point k-mesh for the density of states): 76 s on 16 vCPUs (AMD EPYC)."]}}